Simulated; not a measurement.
{"formula": "Ba2CdReO6", "space_group": "Fm-3m", "property": "magnetic ordering temperature, exchange couplings and magnons", "method": {"name": "r²SCAN fit to collinear orders' energies, with a classical Monte Carlo", "program": "The DFT code and UppASD 6.0.2", "known_error": "On insulators in our tests, it came within a quarter of the measured ordering temperature for 8 of 17, and was mostly too high."}, "notes": ["These values belong to the calculated collinear order, which may well not be the real one, and another order would have others.", "The couplings are from the energies of collinear orders, with the relaxed crystal held. 10 runs were made, in cells of up to 40 atoms. The k-meshes have 32 to 64 points. The order's distortion, which is averaged out of the structure, is left out of these runs too. It lowers the calculated order, so the model can understate that order's stability and its ordering temperature.", "The Curie–Weiss temperature is much rougher than an ordering temperature, and can have the wrong sign where couplings compete.", "With the same couplings, quantum spins S would have mean-field and Curie–Weiss temperatures (S + 1)/S times as large as these classical ones.", "The values leave out spin–orbit coupling.", "The remaining notes are on the crystal's structure and ground state.", "The magnetic orders were compared without spin–orbit coupling, which is strong on Re, and can change which is lowest.", "r²SCAN can choose the wrong magnetic order, or give one to a crystal that really has none."], "caution": "Some of these results are doubtful; see the notes after them.", "structure": {"cell": {"a": 8.34}, "sites": [["Ba", "8c", 0.25, 0.25, 0.25], ["Cd", "4a", 0, 0, 0], ["Re", "4b", 0.5, 0.5, 0.5], ["O", "24e", 0.2703, 0, 0]], "relaxed_in": "r²SCAN", "starting_structure": "a calculated one from the Materials Project"}, "values": {"curie_temperature_K": null}, "ground_state": {"method": "r²SCAN", "program": "dft", "energy_above_hull_meV_per_atom": 0, "magnetic_order": "ferromagnetic"}, "notes_on_the_results": {"notes": ["The fit is too poor for any of the figures below to be given as a value. Such a misfit comes from couplings of more than two spins, from orbitals that are filled differently in different orders, or from longer couplings than could be fitted.", "They are fitted to E = −Σ J e·e over pairs of unit vectors, so a positive J favours parallel spins. There are 2 couplings, out to 8.3 Å, which take in those of longer bonds. The fit misses the energies by 5.1 meV per spin, where those energies span 46 meV per spin. The spins are Re 1.0 μB, by the orders' net moments.", "The chief couplings in meV, each with the first atom's number of such neighbours: Re–Re +5.32 (12 at 5.90 Å), −2.87 (6 at 8.34 Å).", "All of one atom's couplings add up to: Re +46.6 meV.", "In the model this order is stable against every small turn, so no spiral, canting or other order lies lower.", "In a classical Monte Carlo (UppASD) it orders at 125 K, against 180 K in mean field. The Curie–Weiss temperature is +180 K.", "Magnons, by UppASD's linear spin-wave theory without anisotropy: their band is 170 meV wide, and the stiffness D of ħω = Dq² is 341 meV Å². That is an exchange stiffness A of 0.94 pJ/m.", "The remaining notes are on the crystal's structure and ground state.", "A distortion to a lower symmetry strains the crystal by up to 0.4% and shifts atoms by up to 0.02 Å, which is averaged out in the structure that is given.", "Without a U, the gap in r²SCAN of a compound with moments on an open d shell can be several times too narrow."]}, "run_times": {"this_property": ["r²SCAN single point, 4 runs (20 atoms, 64 k-points, spin-polarised): 10 to 19 s each on 4 vCPUs (AMD EPYC), summing to 59 s.", "r²SCAN single point, 6 runs (40 atoms, spin-polarised): from 15 s (32 k-points) to 34 s (36 k-points) on 16 vCPUs (AMD EPYC), summing to 2.3 min.", "UppASD, classical Heisenberg Monte Carlo temperature scan with the model's ground state and spin waves (1 spin and 9 couplings per cell, supercells of some thousands of spins): 18 s on 16 vCPUs (AMD EPYC).", "Together these used 46 vCPU-minutes."]}}